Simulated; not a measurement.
{"material": "amorphous SiO₂/largely crystalline HfO₂ with an oxide layer of 75% Mg and 25% Sc", "family": "dipole layers between amorphous silica and largely crystalline hafnia", "design": {"dopant": "Mg", "codopant": "Sc", "share": 25}, "added_cations_1e14_per_cm2": {"Mg": 5.44, "Sc": 1.81}, "method": "Learned potentials made this structure. NEP89 quenched the two films, and PET-MAD relaxed them, and then, with every mass set to 25 u, melted the middle of the stack at 5000 K, held it at 3200 K for 4.5 ps, cooled it to 1400 K in 9 ps and then to 100 K, and relaxed it. r²SCAN at 500 eV (PAW, Γ point, dipole correction) then relaxed it for up to 12 steps, towards 0.12 eV/Å. Atoms tagged 0 stayed where the potentials put them, and those tagged 2 moved as one body. The undoped stacks' and crystalline oxides' values were calculated beforehand in the DFT code, with the same PAW files. A threshold shift is the vacuum step of a blank, which is the same stack with a layer of HfO₂, less this stack's.", "check_against_measurements": "This method missed its check: for six elements, differences between mean shifts were 0.32 V off, where 0.25 was allowed and predicting no change gives 0.44. That supports a large change's direction, and not its size. The other quantities are unchecked. Measured with Sc alone, in other stacks: −0.05 V for a whole film of its oxide, with fixed charge taken out (Adachi et al., ECS Transactions 11(4), 157, 2007).", "limits": "There is no silicon channel, gate metal or fixed charge, and the layer was put at the interface by hand. The potentials have no explicit long-range electrostatics. PET-MAD's energies favour large dipoles more than r²SCAN's do, so it probably exaggerates differences between layers. The slab's free faces can set its gap. The melt's height is fixed by an assumed volume for each oxide, which the added thickness mostly repeats.", "note": "This is one small glass. Its step scatters from glass to glass by 0.6 to 1.2 V, depending on the layer, so only the mean of many is a prediction. A state's shares are as the DFT code divides it among the atoms, and another division would give other shares.", "zero_of_the_shifts": "The blank only adds HfO₂ to HfO₂, which should shift nothing, yet its vacuum step lies 0.26 ± 0.05 V from that of the stack with no layer, for an unknown cause. So the zero of these shifts is unsure by about that much, and those from the blank were mostly more negative than the measured ones.", "threshold_shift_of_all_cells_V": {"mean": -0.385, "standard_error": 0.079, "cells": 128, "mean_from_the_stack_with_no_layer": -0.121}, "r2SCAN": {"vacuum_step_hafnia_less_silica_eV": -1.019, "slab_gap_eV": 3.953, "highest_filled_state_shares": {"O": 0.95, "Si": 0.03, "Hf": 0.0, "Mg": 0.01, "Sc": 0.01}, "lowest_empty_state_shares": {"O": 0.33, "Si": 0.09, "Hf": 0.01, "Mg": 0.01, "Sc": 0.56}, "threshold_shift_V": -0.574, "largest_force_left_eV_per_angstrom": 0.072, "dopants": {"Mg": {"effective_coordination_number": 3.9, "oxygen_bond_angstrom": 1.99, "share_of_its_oxygens_on_Si": 0.43, "share_of_its_oxygens_on_Hf": 0.71}, "Sc": {"effective_coordination_number": 3.12, "oxygen_bond_angstrom": 1.997, "share_of_its_oxygens_on_Si": 0.62, "share_of_its_oxygens_on_Hf": 0.25}}, "Si_O_Si_bridges": 38, "oxygens_on_one_Si": 20, "O_O_bonds": 0}, "structure_from_the_learned_potentials": {"cell_angstrom": [10.5, 10.5, 28.0], "elements": "O O O Si O Si O Si O O O Si Si O Si O Si O O Si O O O Si Si O O O Si Si O Si O Si O Si O Si O Si O O Si O Si O O O O Si O O O O O O O O O O Si O Si O Si O O O O O Si O O O O O Hf O Hf Hf Hf Hf O O O O Hf O O Hf O O Hf O O Hf O O Hf O O O Hf O O O O Hf O Hf Hf O O O Hf O Hf O Hf O Hf O O Hf O O O O O O O O O O Hf Hf O Hf O Hf O O Hf O Mg O Mg O O O O O Mg Sc Mg O Mg Sc O O Mg", "tags": "00010110010111000001011011011100011010101001101101001010110000110101000111112111221121212222221222112111212122122211121211122221211211212212211211111111111111111", "positions_angstrom": [[5.747, 2.725, 7.539], [1.735, 3.892, 5.571], [0.318, 4.396, 7.717], [6.187, 3.03, 9.051], [6.294, 5.914, 7.399], [8.759, 5.389, 10.932], [2.194, 4.18, 9.794], [0.259, 4.372, 6.09], [9.318, 0.576, 5.309], [2.096, 2.874, 18.92], [5.131, 6.697, 5.304], [9.678, 9.888, 10.723], [0.867, 4.923, 9.201], [3.249, 1.885, 10.767], [8.843, 1.992, 5.969], [10.344, 5.91, 5.686], [7.461, 5.685, 8.501], [9.013, 8.357, 5.949], [1.593, 8.544, 7.673], [6.523, 10.31, 10.364], [6.5, 4.325, 5.348], [5.777, 9.206, 9.4], [5.018, 7.625, 14.831], [5.953, 2.95, 5.95], [1.483, 8.106, 9.228], [5.681, 0.001, 11.659], [3.918, 0.04, 8.536], [10.035, 4.686, 10.142], [2.212, 4.287, 18.124], [4.251, 8.983, 8.86], [9.634, 3.344, 5.479], [9.035, 6.769, 6.151], [1.346, 0.962, 8.341], [3.449, 3.456, 10.669], [10.043, 1.347, 14.508], [6.416, 5.857, 5.77], [0.264, 8.898, 10.004], [2.049, 9.017, 6.19], [4.153, 1.735, 13.981], [10.226, 0.905, 8.372], [7.68, 6.242, 10.008], [4.352, 7.884, 7.642], [3.193, 3.701, 6.299], [1.178, 6.524, 9.232], [9.034, 6.983, 13.426], [0.735, 9.336, 5.333], [2.996, 8.454, 9.81], [8.068, 4.161, 11.705], [9.304, 1.963, 7.538], [0.128, 2.636, 15.232], [8.743, 6.346, 7.724], [9.842, 10.011, 7.645], [9.331, 2.742, 19.136], [4.4, 3.028, 5.386], [9.507, 3.908, 15.304], [3.531, 5.275, 6.78], [4.951, 3.691, 9.854], [3.613, 4.076, 12.173], [7.236, 1.981, 5.634], [2.794, 10.474, 6.298], [9.833, 9.723, 6.045], [7.792, 6.409, 5.196], [3.524, 7.273, 15.38], [1.498, 3.373, 14.752], [3.943, 6.858, 6.406], [9.832, 0.929, 9.968], [7.516, 4.09, 8.818], [8.063, 9.74, 10.43], [2.828, 7.73, 5.592], [3.059, 2.506, 7.421], [2.815, 0.906, 7.65], [6.807, 1.619, 9.789], [4.736, 2.03, 16.887], [2.878, 5.889, 14.88], [0.894, 4.853, 17.28], [0.484, 7.706, 17.065], [0.51, 5.586, 22.374], [5.595, 4.071, 15.197], [9.19, 3.886, 17.45], [0.576, 1.259, 18.606], [2.261, 8.25, 21.269], [7.509, 5.587, 22.374], [0.65, 10.208, 17.176], [2.468, 8.557, 15.322], [7.511, 6.839, 20.79], [7.95, 1.471, 12.642], [9.26, 8.25, 21.272], [5.747, 2.712, 19.145], [7.508, 4.115, 20.986], [5.757, 2.999, 21.276], [0.509, 9.365, 20.986], [9.258, 4.439, 22.801], [7.511, 0.334, 22.38], [7.508, 1.588, 20.798], [10.411, 6.809, 14.266], [0.51, 0.334, 22.38], [5.764, 9.687, 22.802], [2.26, 4.437, 22.804], [9.262, 9.302, 17.449], [3.686, 4.535, 17.505], [7.512, 9.368, 20.983], [5.716, 7.801, 19.116], [7.463, 6.53, 18.535], [2.221, 5.491, 19.238], [5.754, 1.631, 22.753], [3.691, 7.312, 17.052], [2.258, 6.879, 22.742], [0.473, 6.612, 18.7], [5.759, 6.882, 22.744], [4.008, 5.586, 22.372], [5.739, 3.777, 17.206], [4.006, 4.113, 20.984], [9.258, 9.686, 22.804], [9.261, 1.629, 22.753], [2.414, 9.167, 17.459], [9.206, 7.954, 19.054], [6.918, 8.147, 14.944], [2.257, 1.627, 22.755], [8.685, 0.021, 13.792], [5.757, 4.441, 22.798], [4.277, 1.17, 18.647], [5.797, 5.338, 18.672], [9.281, 9.264, 15.418], [2.257, 2.996, 21.279], [0.509, 6.838, 20.789], [4.01, 6.839, 20.789], [2.262, 9.684, 22.8], [0.144, 2.342, 16.888], [9.262, 6.88, 22.746], [7.335, 7.84, 16.944], [2.404, 0.302, 18.809], [0.509, 1.586, 20.797], [2.243, 8.018, 19.124], [5.848, 0.154, 19.182], [9.258, 2.999, 21.278], [4.104, 6.396, 18.775], [4.006, 1.588, 20.797], [5.762, 8.25, 21.27], [9.271, 5.467, 18.757], [4.012, 0.334, 22.38], [4.014, 9.366, 20.986], [9.378, 0.231, 18.953], [7.539, 1.29, 18.725], [0.509, 4.114, 20.987], [5.962, 9.244, 17.827], [9.372, 6.47, 11.943], [7.52, 4.518, 14.9], [4.251, 10.022, 17.112], [8.24, 8.431, 13.311], [9.987, 10.05, 12.268], [7.543, 10.342, 17.332], [6.699, 10.117, 14.696], [0.526, 8.397, 15.175], [8.412, 2.348, 11.103], [5.072, 0.735, 15.392], [7.566, 5.099, 16.923], [4.219, 1.073, 12.179], [3.729, 3.659, 14.108], [7.79, 6.282, 14.233], [7.552, 2.638, 17.188], [0.988, 5.299, 15.099]]}, "structure_after_r2SCAN": {"cell_angstrom": [10.5, 10.5, 28.0], "elements": "O O O Si O Si O Si O O O Si Si O Si O Si O O Si O O O Si Si O O O Si Si O Si O Si O Si O Si O Si O O Si O Si O O O O Si O O O O O O O O O O Si O Si O Si O O O O O Si O O O O O Hf O Hf Hf Hf Hf O O O O Hf O O Hf O O Hf O O Hf O O Hf O O O Hf O O O O Hf O Hf Hf O O O Hf O Hf O Hf O Hf O O Hf O O O O O O O O O O Hf Hf O Hf O Hf O O Hf O Mg O Mg O O O O O Mg Sc Mg O Mg Sc O O Mg", "tags": "00010110010111000001011011011100011010101001101101001010110000110101000111112111221121212222221222112111212122122211121211122221211211212212211211111111111111111", "positions_angstrom": [[5.747, 2.725, 7.539], [1.735, 3.892, 5.571], [0.318, 4.396, 7.717], [6.179, 3.036, 9.037], [6.294, 5.914, 7.399], [8.793, 5.534, 10.942], [2.184, 4.241, 9.743], [0.259, 4.372, 6.09], [9.318, 0.576, 5.309], [2.353, 3.262, 18.635], [5.131, 6.697, 5.304], [9.732, 9.985, 10.715], [0.844, 4.963, 9.188], [3.251, 1.995, 10.74], [8.843, 1.992, 5.969], [10.344, 5.91, 5.686], [7.461, 5.685, 8.501], [9.013, 8.357, 5.949], [1.593, 8.544, 7.673], [6.578, 10.373, 10.351], [6.5, 4.325, 5.348], [5.815, 9.252, 9.39], [5.163, 7.903, 14.467], [5.953, 2.95, 5.95], [1.495, 8.138, 9.236], [5.714, 0.059, 11.634], [3.918, 0.04, 8.536], [9.995, 4.695, 10.13], [2.475, 4.672, 17.837], [4.284, 8.991, 8.865], [9.634, 3.344, 5.479], [9.035, 6.769, 6.151], [1.346, 0.962, 8.341], [3.462, 3.56, 10.615], [10.199, 1.735, 14.229], [6.416, 5.857, 5.77], [0.302, 8.982, 9.983], [2.049, 9.017, 6.19], [4.324, 1.98, 13.83], [10.226, 0.905, 8.372], [7.651, 6.265, 9.996], [4.352, 7.884, 7.642], [3.193, 3.701, 6.299], [1.113, 6.566, 9.243], [9.206, 7.291, 13.235], [0.735, 9.336, 5.333], [3.02, 8.447, 9.802], [8.162, 4.366, 11.849], [9.304, 1.963, 7.538], [0.352, 2.977, 14.969], [8.743, 6.346, 7.724], [9.842, 10.011, 7.645], [9.582, 3.128, 18.848], [4.4, 3.028, 5.386], [9.775, 4.285, 15.014], [3.531, 5.275, 6.78], [4.962, 3.754, 9.796], [3.676, 4.287, 12.045], [7.236, 1.981, 5.634], [2.794, 10.474, 6.298], [9.833, 9.723, 6.045], [7.792, 6.409, 5.196], [3.697, 7.61, 15.094], [1.742, 3.672, 14.504], [3.943, 6.858, 6.406], [9.839, 1.015, 9.946], [7.516, 4.09, 8.818], [8.119, 9.792, 10.424], [2.828, 7.73, 5.592], [3.059, 2.506, 7.421], [2.815, 0.906, 7.65], [6.831, 1.654, 9.752], [4.976, 2.395, 16.635], [3.02, 6.241, 14.622], [1.148, 5.224, 17.005], [0.778, 8.098, 16.798], [0.782, 5.972, 22.086], [5.828, 4.37, 14.924], [9.433, 4.268, 17.164], [0.859, 1.643, 18.333], [2.533, 8.636, 20.981], [7.781, 5.972, 22.086], [0.934, 10.614, 16.904], [2.71, 8.942, 15.026], [7.782, 7.225, 20.502], [8.074, 1.624, 12.376], [9.531, 8.636, 20.984], [6.025, 3.086, 18.859], [7.78, 4.501, 20.698], [6.028, 3.385, 20.988], [0.78, 9.751, 20.698], [9.53, 4.824, 22.513], [7.783, 0.72, 22.092], [7.779, 1.974, 20.51], [10.612, 7.143, 14.014], [0.781, 0.719, 22.092], [6.036, 10.073, 22.513], [2.531, 4.822, 22.515], [9.579, 9.688, 17.199], [3.943, 4.909, 17.21], [7.784, 9.753, 20.695], [5.967, 8.181, 18.834], [7.708, 6.887, 18.248], [2.488, 5.864, 18.961], [6.026, 2.017, 22.464], [3.916, 7.67, 16.754], [2.53, 7.265, 22.453], [0.737, 6.978, 18.418], [6.031, 7.268, 22.456], [4.28, 5.972, 22.084], [6.004, 4.142, 16.937], [4.278, 4.499, 20.696], [9.529, 10.071, 22.516], [9.533, 2.015, 22.464], [2.674, 9.544, 17.18], [9.474, 8.324, 18.766], [7.035, 8.396, 14.69], [2.529, 2.012, 22.466], [8.856, 0.31, 13.67], [6.029, 4.827, 22.51], [4.557, 1.527, 18.391], [6.045, 5.714, 18.396], [9.597, 9.619, 15.183], [2.529, 3.382, 20.991], [0.781, 7.224, 20.5], [4.282, 7.225, 20.5], [2.534, 10.07, 22.511], [0.366, 2.701, 16.612], [9.534, 7.266, 22.458], [7.516, 8.177, 16.656], [2.684, 0.672, 18.537], [0.781, 1.972, 20.509], [2.525, 8.394, 18.839], [6.136, 0.523, 18.902], [9.529, 3.384, 20.99], [4.362, 6.784, 18.492], [4.278, 1.973, 20.508], [6.034, 8.636, 20.982], [9.53, 5.848, 18.458], [4.283, 0.72, 22.091], [4.286, 9.752, 20.697], [9.671, 0.609, 18.699], [7.831, 1.664, 18.442], [0.781, 4.499, 20.698], [6.259, 9.62, 17.551], [9.487, 6.728, 11.748], [7.741, 4.743, 14.512], [4.531, 10.364, 16.845], [8.392, 8.723, 13.126], [10.18, 10.216, 12.213], [7.853, 10.703, 17.075], [6.905, 10.386, 14.546], [0.788, 8.73, 14.871], [8.509, 2.612, 10.924], [5.281, 1.018, 15.215], [7.803, 5.445, 16.647], [4.262, 1.168, 12.106], [3.917, 3.892, 13.964], [7.987, 6.574, 14.043], [7.819, 2.984, 16.879], [1.176, 5.61, 14.81]]}, "run_times": ["melt and quench of 2 cells with the learned potential PET-MAD, 64 runs (161 atoms): 1,972 to 5,791 s each on 4 vCPUs (AMD EPYC, Intel Xeon).", "r²SCAN relaxation, 128 runs (161 atoms): 85 to 767 s each on 16 vCPUs (AMD EPYC, Intel Xeon).", "HSE06 single point, 4 runs (161 atoms): 411 to 1,130 s each on 16 vCPUs (AMD EPYC, Intel Xeon)."]}